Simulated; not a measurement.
{"material": "A free film of brookite (Pbca) TiO2 with (001) faces, 6 layers of cations thick, at its crystal's own lattice, with 1 × (H2O taken up) on each face of the cell", "series": ["A free film of brookite (Pbca) TiO2 with (001) faces, 6 layers of cations thick, at its crystal's own lattice, with both faces ended alike. What changes is the ending.", "A free film of brookite (Pbca) TiO2 with (001) faces, 6 layers of cations thick, at its crystal's own lattice, with n × (H2O taken up) on each face of the cell. What changes is the number n."], "method": "Plane-wave PAW DFT in VASP 6.6.1, with static nuclei and a 600 eV cutoff, on a neutral periodic film of Ti24O50H4 with 14 Å of vacuum and a dipole correction. It was cut from the crystal's r²SCAN+rVV10 structure (indexed on a cell of 9.167, 5.441 and 5.123 Å at 90.0°, 90.0° and 90.0°), with a face of 5.441 × 9.167 Å at 90.0°. Energies are on a 2×1 k-mesh that is shifted off Γ. Levels are on a 2×2 one with Γ, which can miss a band's edge, and so are HSE06's energies, as differences from r²SCAN+rVV10's. One-shot HSE06 is HSE06's energy and levels on r²SCAN+rVV10's orbitals, without self-consistency. There is no vibrational energy, substrate or electrode. The learned potential PET-MAD, with an electrostatic term of ours, relaxed 632 arrangements of a face on 2 cuts of the crystal, with the inside held, and then 64 whole films. With its steps, r²SCAN+rVV10 relaxed 5 structures, and this is the lowest that keeps the phase. The others ended +0.06, +0.42, +0.46 and +0.46 eV from it. No larger cell was searched, and no other phase unless the film fell into it. Every atom was free, with no symmetry. The other functionals' values are single points on that structure and on its crystal's. By our own marks, a film keeps its phase if at most a twentieth of its middle layers' bonds break, as few are new, and as vectors they lie within 0.35 Å of the crystal's on average. A bond that moves by over 1.2 Å counts as broken.", "known_errors": ["r²SCAN+rVV10's adsorption energies of water, with no vibrations, against 10 heats measured on oxides' powders: 39% off on average (our mark is 25%), and 10 are too large in size; the changes between them are 59% off (mark 50%), and 26 of 33 go the right way. This missed our marks.", "r²SCAN+rVV10's adsorption energies of water and ammonia, with no vibrations, against 6 from thermal desorption off single faces of TiO2 and MgO: 24% off on average (our mark is 25%), and 5 are too large in size; the changes between them are 40% off (mark 50%), and 6 of 6 go the right way. This met our marks.", "r²SCAN+rVV10's surface energies with water, against 7 measured on powders: 62% off on average (our mark is 25%), and 0 are too large in size; the changes between them are 92% off (mark 50%), and 13 of 17 go the right way. This missed our marks.", "The crystals' ionisation energies in HSE06, one-shot or self-consistent, against 9 from photoemission on oxides and GaN: 7% off on average (our mark is 10%), and 3 are too large in size; the changes between them are 71% off (mark 50%), and 24 of 27 go the right way. This missed our marks.", "A search with twice the effort, from another seed, found a lower form, by over 0.02 J/m², in 3 of 34 films with an ending or moved ions that keep their phase. The largest gain was 0.09 J/m², or 8% of their mean surface energy.", "The records give the forms so found, but a film with no such start may have missed as much.", "With hydrogen on the faces, the levels depend on which of several nearly tied arrangements is lowest. In 33 of our first 94 watered films with several forms, those within 0.1 eV of each other differed by over 0.5 eV in the vacuum's step, and by up to 1.9 eV, or 30% of an ionisation energy.", "In PBEsol, Quantum ESPRESSO's energies for each area differ from VASP's by 1.1% on average, in 82 of our bare films.", "On average over the 83 of our bare TiO2 films that had both, one-shot HSE06 differs from self-consistent HSE06 by 1.2% in the energy for each area, -0.04 eV (-0.4%) in the ionisation energy and +0.40 eV (+10.1%) in the gap.", "All these functionals put the anatase, brookite and α-PbO₂-type crystals under rutile, but calorimetry has the first two 27 and 7 meV per cation over it (Ranade et al., 2002), so comparisons of TiO2's phases are biased against rutile."], "thickness_at_the_crystal's_density_nm": 1.54, "r²SCAN+rVV10_phase": "Of the 72 bonds that its middle has as cut, it has broken 0, and it has made 0 new. As vectors they lie 0.10 Å from the crystal's. The coordination there is 5.7. So it keeps its phase.", "energies": {"about": "The film's energy over that of its crystal and the gases, for the area of its two faces, so it's their mean. The cell takes up 2 H2O, as free molecules at 0 K.", "surface_energy_J_per_m2": {"r²SCAN+rVV10": 0.837, "r²SCAN": 0.631, "PBEsol": 0.547, "LDA": 0.692, "one-shot HSE06": 0.502, "spread_as_percent_of_the_main_value": 40}, "the_compound's_usual_phase": "rutile (P4₂/mnm)", "the_film's_energy_over_that_phase's_crystal_and_the_gases_meV_per_cation": {"r²SCAN+rVV10": 201.5, "r²SCAN": 135.0, "PBEsol": 100.0, "LDA": 148.0, "one-shot HSE06": 87.6}, "its_own_crystal's_part_of_that_meV_per_cation": {"r²SCAN+rVV10": -15.8, "r²SCAN": -28.7, "PBEsol": -41.9, "LDA": -31.7, "one-shot HSE06": -42.7}, "coverage": "2.00 × (H2O taken up) per nm²", "energy_of_the_change_from_the_bare_film_eV": {"for": "each (H2O taken up)", "r²SCAN+rVV10": -1.483, "r²SCAN": -1.243, "PBEsol": -1.13, "LDA": -1.63, "one-shot HSE06": -0.898, "methods_agree_on_the_sign": "yes"}}, "r²SCAN+rVV10_stress": {"about": "The film's stress beyond its crystal's, as the mean of its two faces. It's positive where a face would shrink, and x is along the cell's first axis.", "surface_stress_N_per_m": {"xx": 0.49, "yy": -0.92, "xy": 0.08}}, "levels_eV": {"the_top's_vacuum_over_the_bottom's": {"r²SCAN+rVV10": 0.0, "r²SCAN": 0.0, "PBEsol": 0.0, "LDA": 0.0}, "about_the_edges": "Against the vacuum beside each face. The film's own edges are its last filled and first empty levels, wherever in the film they lie. The crystal's edges are those of the bulk, placed by the mean potential at the middle layers' cations, so they leave out surface states and confinement.", "the_film's_own_edges": {"r²SCAN+rVV10": {"top": {"ionisation_energy": 7.34, "electron_affinity": 4.5}, "bottom": {"ionisation_energy": 7.34, "electron_affinity": 4.5}, "gap": 2.84}, "one-shot HSE06": {"top": {"ionisation_energy": 8.04, "electron_affinity": 3.64}, "bottom": {"ionisation_energy": 8.04, "electron_affinity": 3.64}, "gap": 4.4}}, "the_crystal's_edges": {"r²SCAN+rVV10": {"top": {"ionisation_energy": 7.24, "electron_affinity": 4.52}, "bottom": {"ionisation_energy": 7.24, "electron_affinity": 4.52}, "gap": 2.72}, "one-shot HSE06": {"top": {"ionisation_energy": 7.93, "electron_affinity": 3.69}, "bottom": {"ionisation_energy": 7.93, "electron_affinity": 3.69}, "gap": 4.24}}, "change_in_the_crystal's_ionisation_energy_from_the_bare_film_as_the_faces'_mean": {"r²SCAN+rVV10": -1.59, "one-shot HSE06": -1.6, "methods_agree_on_the_sign": "yes"}}, "r²SCAN+rVV10_structure": {"about": "Coordinations are Hoppe's effective ones, with their weighted bond lengths. An anion's charge is Bader's, with its hydrogens'. A face's anions are those down to 1.2 Å under its outer layer of cations. As cut, each layer has cations at more than one height, and the spacings are between the layers' mean heights, not between single planes.", "space_group_within_0.05_A": "Pc", "its_cut_leaves_two_like_faces": true, "the_crystal": {"coordination": 5.8, "bond_A": 1.943, "bader_charge_e": 2.35, "anions": ["16 O on 3 cations at 1.96 Å, -1.18 e"]}, "layers_of_cations_from_the_top": {"coordination": [4.9, 5.5, 5.7, 5.7, 5.5, 4.9], "bond_A": [1.902, 1.929, 1.941, 1.941, 1.929, 1.902], "bader_charge_e": [2.3, 2.33, 2.34, 2.34, 2.33, 2.3]}, "spacings_between_them_A": [2.561, 2.534, 2.561], "their_changes_from_the_crystal's_percent": [7.7, 0.0, -1.1, 0.0, 7.7], "each_face's_anions_and_any_foreign_ones_inside": {"top": ["4 O on 2 cations at 1.83 Å, -1.07 e", "3 O on 3 cations at 1.96 Å, -1.19 e", "2 OH on 2 cations at 2.02 Å, -0.61 e"], "bottom": ["4 O on 2 cations at 1.83 Å, -1.07 e", "3 O on 3 cations at 1.96 Å, -1.19 e", "2 OH on 2 cations at 2.02 Å, -0.61 e"]}, "cell_A": [[5.441, 0.0, 0.0], [0.0, 9.167, 0.0], [0.0, 0.0, 32.6]], "fractional_positions": {"H": "0.6783 0.2692 0.7848; 0.7693 0.8138 0.7204; 0.7693 0.3138 0.2796; 0.6780 0.7691 0.2152", "O": "0.6598 0.2196 0.7589; 0.1746 0.2882 0.7538; 0.6155 0.4895 0.7295; 0.0383 0.9941 0.7210; 0.3615 0.7437 0.7044; 0.8371 0.7562 0.6983; 0.6573 0.2053 0.6859; 0.1524 0.2366 0.6803; 0.3461 0.4678 0.6694; 0.8465 0.5107 0.6502; 0.3554 0.9821 0.6500; 0.0926 0.7738 0.6259; 0.5887 0.7210 0.6230; 0.8649 0.2310 0.6116; 0.3594 0.2648 0.6074; 0.6409 0.0071 0.5910; 0.1351 0.4938 0.5898; 0.1384 0.9922 0.5692; 0.6383 0.5099 0.5680; 0.8766 0.7329 0.5466; 0.3778 0.7709 0.5455; 0.5973 0.2335 0.5331; 0.0945 0.2723 0.5320; 0.8390 0.0118 0.5110; 0.3387 0.4951 0.5094; 0.3387 0.9951 0.4906; 0.8390 0.5118 0.4890; 0.0945 0.7723 0.4680; 0.5973 0.7335 0.4669; 0.3777 0.2709 0.4545; 0.8766 0.2329 0.4535; 0.6383 0.0099 0.4320; 0.1384 0.4923 0.4308; 0.1350 0.9939 0.4102; 0.6409 0.5071 0.4090; 0.3593 0.7648 0.3926; 0.8649 0.7311 0.3884; 0.5886 0.2210 0.3770; 0.0925 0.2738 0.3741; 0.3552 0.4822 0.3500; 0.8463 0.0107 0.3498; 0.3459 0.9679 0.3306; 0.1522 0.7367 0.3197; 0.6571 0.7054 0.3141; 0.8371 0.2561 0.3017; 0.3614 0.2438 0.2956; 0.0381 0.4942 0.2791; 0.6153 0.9895 0.2705; 0.1744 0.7882 0.2462; 0.6596 0.7197 0.2411", "Ti": "0.9495 0.1798 0.7241; 0.4227 0.3261 0.7175; 0.5867 0.6017 0.6847; 0.1438 0.8552 0.6819; 0.0857 0.3759 0.6379; 0.5580 0.1399 0.6337; 0.8814 0.6386 0.5993; 0.3950 0.8597 0.5987; 0.9002 0.1307 0.5609; 0.3896 0.3822 0.5581; 0.0842 0.8723 0.5193; 0.5904 0.6346 0.5172; 0.5903 0.1347 0.4828; 0.0842 0.3722 0.4807; 0.3895 0.8823 0.4419; 0.9002 0.6307 0.4391; 0.3949 0.3597 0.4013; 0.8813 0.1386 0.4008; 0.5579 0.6399 0.3663; 0.0856 0.8760 0.3621; 0.1437 0.3553 0.3181; 0.5866 0.1017 0.3153; 0.4225 0.8262 0.2825; 0.9493 0.6799 0.2759"}}, "notes_on_the_results": {"doubts": ["It lies on another cut of the crystal than the one that breaks the fewest bonds, on which it ended higher or left its phase. Like films may lie on either cut, and a difference between them can be mainly due to that."]}, "run_times": ["a crystal's r²SCAN+rVV10 relaxation in VASP, with steps from PET-MAD (24 atoms): 976 s on 16 vCPUs (Intel Xeon).", "a search of the faces with the learned potential PET-MAD, 7 runs (72 to 78 atoms): 166 to 561 s each on 16 vCPUs (AMD EPYC, Intel Xeon).", "a film's r²SCAN+rVV10 relaxation in VASP, with steps from PET-MAD, 10 runs (72 to 78 atoms): 1,091 to 9,938 s each on 16 vCPUs (AMD EPYC, Intel Xeon).", "relaxations with the learned potential PET-MAD, 5 runs (72 to 78 atoms): 18 to 37 s each on 8 vCPUs (AMD EPYC, Intel Xeon).", "a film's single points in VASP, in r²SCAN+rVV10, r²SCAN, PBEsol and the LDA, with Bader's charges by critic2, 2 runs (72 to 78 atoms): 2,803 to 2,976 s each on 16 vCPUs (AMD EPYC).", "a film's one-shot HSE06 single point in VASP, after one in r²SCAN+rVV10, 2 runs (72 to 78 atoms): 1,292 to 1,639 s each on 32 vCPUs (AMD EPYC, Intel Xeon).", "a crystal's single points in VASP, in r²SCAN+rVV10, r²SCAN, PBEsol and the LDA, with Bader's charges by critic2, 2 runs (6 to 24 atoms): 170 to 580 s each on 8 vCPUs (AMD EPYC).", "a crystal's one-shot HSE06 single point in VASP, after one in r²SCAN+rVV10, 2 runs (24 atoms): 318 to 511 s each on 16 vCPUs (AMD EPYC).", "a crystal's single points in VASP, in r²SCAN+rVV10, r²SCAN, PBEsol and the LDA, with Bader's charges by critic2 (24 atoms): 640 s on 16 vCPUs (AMD EPYC).", "a crystal's r²SCAN+rVV10 relaxation in VASP, with steps from PET-MAD (6 atoms): 218 s on 8 vCPUs (AMD EPYC).", "a crystal's one-shot HSE06 single point in VASP, after one in r²SCAN+rVV10 (6 atoms): 351 s on 8 vCPUs (AMD EPYC).", "a molecule's r²SCAN+rVV10 relaxation in VASP, and its single points in the other functionals (3 atoms): 457 s on 16 vCPUs (AMD EPYC)."]}